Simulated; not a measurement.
{"formula": "W2MoB", "space_group": "Cmcm", "property": "orbital make-up of the electronic states", "method": {"name": "r²SCAN, with Löwdin's projections of the states", "program": "our DFT code", "known_error": "In our tests on 61 crystals, our DFT code and VASP agreed within 0.05 eV on a centre and 1 point on a share nine times in ten, but another choice of orbitals often changes a share by 10 to 60% of itself, and typically moves a centre by 0.1 eV, or by 0.3 for an early metal's d and 0.7 for a metal's p."}, "notes": ["Our DFT code projects the states on free atoms' orbitals, made orthogonal by Löwdin's method, and our own script averages over energy, so counts and shares are approximate.", "A shell's centre is the mean energy of the middle 80% of its filled states, over all its element's atoms, and its marks are the means around their 10% and 90% points. Its count includes its share of the bonds, so a formally empty shell has one too.", "Energies are from the Fermi level, and states are counted down to −17 eV. A shell may have gaps between its marks, so its centre is a mean and needn't be a level. Weight in a distant band can pull a mark far out, and the centre too.", "Densities of states are of both spins, and are converged to about 5%, except beside narrow peaks and in dips. Those at the Fermi level are averaged over about 0.1 eV, so beside a steep edge they take in its tail.", "The rest of the states lies in shells that aren't named, such as most elements' outer s, or in no orbital, as between the atoms. Most metals' empty p shells aren't projected on, so their neighbours' counts and shares take in part of that weight.", "These states are calculated without spin–orbit coupling, which would split W 5d."], "values": {"filled_shells": {"W 5d": {"electrons_per_atom": 4.8, "centre_eV": -3.21, "lower_mark_eV": -6.3, "upper_mark_eV": -0.9}, "Mo 4d": {"electrons_per_atom": 5.2, "centre_eV": -2.85, "lower_mark_eV": -5.7, "upper_mark_eV": -0.7}, "B 2p": {"electrons_per_atom": 2.6, "centre_eV": -4.29, "lower_mark_eV": -6.6, "upper_mark_eV": -1.7}}, "states_at_the_fermi_level_per_eV_per_atom": 0.51, "mean_states_per_eV_per_atom_in_ranges_from_the_fermi_level": {"−1.5 to 0 eV": 0.54, "−0.3 to 0 eV": 0.5, "0 to 0.3 eV": 0.55, "0 to 1.5 eV": 0.53}, "shares_at_the_fermi_level_percent": {"W 5d": 57, "Mo 4d": 34, "B 2p": 3, "the rest": 6}, "states_at_the_fermi_level_per_eV_per_atom_of_its_element": {"W 5d": 0.58, "Mo 4d": 0.69, "B 2p": 0.07}}, "structure": {"cell": {"a": 3.136, "b": 9.236, "c": 7.323}, "sites": [["W", "8f", 0, 0.1444, 0.0573], ["Mo", "4c", 0, 0.4408, 0.25], ["B", "4c", 0, 0.7444, 0.25]], "relaxed_in": "r²SCAN", "starting_structure": "a calculated one from the Alexandria database"}, "ground_state": {"method": "r²SCAN", "program": "our DFT code", "energy_above_hull_meV_per_atom": 112, "magnetic_order": "none"}, "notes_on_the_results": {"notes": ["Within 1.5 eV of the Fermi level the density of states, per eV and atom and averaged over about 0.1 eV, is highest (0.64) at −1.30 eV. Within 1.5 eV of the Fermi level it is lowest (0.37) at −0.65 eV."]}, "run_times": {"this_property": ["Our DFT code, r²SCAN single point with density of states (8 atoms, 720 k-points, 4,356-point k-mesh for the density of states): 41 s on 16 vCPUs (Intel Xeon)."]}}